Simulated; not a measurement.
{"formula": "Mg2(BO3)F", "space_group": "Pnma", "property": "point defect", "of": {"defect": "B vacancy"}, "method": {"name": "HSE06 supercell at one k-point, with the atoms held where r²SCAN left them after a search in PBEsol, and corrected for its size", "program": "VASP 6.6.1, with our DFT code for the band gap and the permittivities, and pydefect 0.10.1 for the correction"}, "notes": ["Charges from +3 to −3 were calculated, in a supercell of 112 atoms whose images lie 11.2 Å apart. There, at one mean-value k-point, away from Γ, VASP relaxed 43 defect structures with PBEsol, and then, with r²SCAN, the best at each charge that the defect held. A relaxation stops, often at its first step in the second functional, once it is predicted to gain under 4 meV more in the first or 8 meV in the second, and that gain is counted. One that runs out of steps may have up to 50 meV left. The size correction (after Kumagai and Oba) uses a static permittivity of 5.9 to 9.1 by axis.", "VASP then ran HSE06 on six of the defect's structures and on the perfect cell, with the atoms held. Those are the states that were stable in r²SCAN or might become so, and the hybrid hasn't tested any other charge. The valence-band top is the perfect cell's highest level, moved by r²SCAN's step from its k-point to the true top, and the gap of 6.5 eV is HSE06's by our DFT code.", "Only the nearest neighbours are listed, so longer bonds may be left out.", "The remaining notes are on the crystal's structure and ground state.", "The gap in r²SCAN is typically 20 to 30% too narrow, by our tests."], "caution": "Some of these results are doubtful; see the notes after them.", "structure": {"cell": {"a": 9.328, "b": 3.091, "c": 9.41}, "sites": [["Mg", "4c", 0.1017, 0.25, 0.1813], ["Mg", "4c", 0.1345, 0.25, 0.57], ["B", "4c", 0.173, 0.25, 0.87], ["O", "4c", 0.0285, 0.25, 0.8571], ["O", "4c", 0.2387, 0.25, 0.0025], ["O", "4c", 0.2569, 0.25, 0.7483], ["F", "4c", 0.0081, 0.25, 0.39]], "relaxed_in": "r²SCAN", "starting_structure": "a measured one from the Crystallography Open Database"}, "values": {"host_band_gap_eV": 6.54, "stable_charges": [2, 1, -1, -2, -3], "transition_levels": [{"charges": "+2/+1", "above_valence_band_eV": 0.06, "below_conduction_band_eV": 6.48}, {"charges": "+1/-1", "above_valence_band_eV": 2.62, "below_conduction_band_eV": 3.92}, {"charges": "-1/-2", "above_valence_band_eV": 3.45, "below_conduction_band_eV": 3.09}, {"charges": "-2/-3", "above_valence_band_eV": 4.09, "below_conduction_band_eV": 2.45}]}, "ground_state": {"method": "r²SCAN", "program": "our DFT code", "energy_above_hull_meV_per_atom": 4, "magnetic_order": "none"}, "notes_on_the_results": {"notes": ["As the Fermi level rises through the gap, the defect's charge goes from +2 to +1, then −1, then −2, then −3. (+2/+1) lies 0.06 eV above the valence-band top and 6.48 eV below the conduction-band bottom. (+1/−1) lies 2.62 eV above the valence-band top and 3.92 eV below the conduction-band bottom. It takes more than one electron at once (negative U), and there the charge 0 lies 0.34 eV higher. (−1/−2) lies 3.45 eV above the valence-band top and 3.09 eV below the conduction-band bottom. (−2/−3) lies 4.09 eV above the valence-band top and 2.45 eV below the conduction-band bottom.", "Counting from the valence-band top, the study from r²SCAN's energies, in the same gap, has (+2/+1) at 0.38 eV; (+1/−1) at 2.54 eV; (−1/−2) at 3.24 eV; (−2/−3) at 4.28 eV.", "At a charge of −3, one Mg atom nearby moves 1.3 Å towards the site, and then has 4 O at 1.83 to 2.01 Å, while one other Mg atom moves 1.1 Å towards the site. At a charge of −2, with one unpaired electron and 95% of the atoms' spin on two O, one Mg atom nearby moves 1.4 Å towards the site, and then has 4 O at 1.89 to 2.00 Å, while one other Mg atom moves 0.9 Å towards the site. At a charge of −1, one Mg atom nearby moves 1.4 Å towards the site, and then has 4 O at 1.91 to 2.06 Å, while one other Mg atom moves 0.8 Å towards the site, and two O have formed a bond of 1.50 Å. At a charge of +1, one O atom nearby moves 1.2 Å, into the empty site, and then has 2 O at 1.45 Å. At a charge of +2, with one unpaired electron and 94% of the atoms' spin on three O, one O atom nearby moves 1.2 Å, into the empty site, and then has 2 O at 1.38 Å.", "At a charge of +2, HSE06 leaves a force of 2.0 eV/Å, net of any in the perfect cell, on an atom, so that state might gain up to some tenths of an eV by relaxing.", "At a charge of −1 or above, the vacancy's holes can bond the anions around it in many ways. So further starting structures brought those anions together, or moved one towards the empty site. The most promising new structures, if any, were also relaxed in r²SCAN, and count where it finds them clearly lower. A still lower one isn't ruled out. That near the valence-band top, and at so high a charge, (+2/+1) may not lie in the gap at all, given the error of the correction for the cell's size.", "In the study in r²SCAN, the last hole at a charge of +2 is bound hardly more deeply, if at all, than one that traps itself in the perfect crystal, which gains 1.24 eV with its self-interaction avoided. So it may belong or pass to the host, and that charge may not be stable. HSE06 often makes so wide a gap too narrow, by a few tenths of an eV or, in the widest, by over 2 eV, so levels may lie further from one edge or both than is given, and one just inside the true gap may be missed."], "on_the_method": {"known_error": "This sort of defect wasn't checked systematically, but donors' levels deeper than 0.1 eV were 0.3 eV from measured ones on average, and anion vacancies' 0.5 eV."}}, "run_times": {"this_property": ["Our DFT code, r²SCAN single point (28 atoms, 32 k-points): 9 s on 4 vCPUs (AMD EPYC).", "Our DFT code, HSE06 single point with band energies (28 atoms, 24 k-points, bands at 2 k-points): 66 s on 16 vCPUs (AMD EPYC).", "Our DFT code, r²SCAN single point with band energies (28 atoms, 108 k-points, bands at 4 k-points): 21 s on 4 vCPUs (AMD EPYC).", "Our DFT code, r²SCAN DFPT Γ-point phonons, permittivity and Born charges with their ground state (28 atoms, 32 k-points, further k-points of its own for the field's response): 67 s on 16 vCPUs (AMD EPYC).", "pydefect, finite-size charge corrections, 47 runs: 2 to 3 s each on 4 vCPUs (AMD EPYC), summing to 2.0 min.", "Its runs, timed or not, include those on the perfect crystal, and the semilocal search for the defect's structures."]}}